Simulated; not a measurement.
{"material": "amorphous Al₆₈P₁₄Si₁₁B₇ oxide", "nominal_atomic_percent": {"Al": 25.23, "B": 2.6, "O": 62.89, "P": 5.19, "Si": 4.08}, "how_its_cells_were_made": "The learned potential PET-MAD-S 1.6 cooled 6 melts of about 101 atoms (starting temperature 3300 to 3800 K) at 92 to 110 K/ps, with its pressure corrected to DFT's, to 45% of their starting temperature, and then to 300 K in a few ps. VASP, in r²SCAN+rVV10 without spin, then relaxed each glass's atoms and volume at 0 K. Springs kept the hot anions from pairing. So fast a quench leaves more disorder than a real glass has, and the composition may really crystallise or unmix.", "cell": "Number 6 of 6. One cell's values scatter about the glass's.", "atoms_in_the_cell": {"Al": 26, "B": 3, "O": 64, "P": 5, "Si": 4}, "structure": {"method": "A learned potential's quench, last relaxed in r²SCAN+rVV10 by our DFT code.", "cubic_cell_side_angstrom": 10.544, "positions_angstrom": {"Al": [[4.28, 7.76, 9.33], [7.02, 7.38, 0.68], [1.24, 1.23, 3.58], [4.15, 0.56, 4.45], [9.3, 5.28, 4.96], [5.31, 0.88, 0.4], [2.89, 0.75, 1.52], [3.71, 3.72, 5.38], [8.43, 2.23, 0.44], [6.17, 2.16, 4.56], [9.36, 7.32, 9.16], [7.85, 9.92, 10.02], [0.44, 7.32, 4.83], [9.42, 1.22, 7.33], [4.5, 8.39, 1.7], [5.42, 4.93, 8.08], [3.41, 3.55, 10.35], [9.95, 6.14, 1.82], [0.17, 0.85, 0.2], [2.05, 2.16, 7.3], [9.35, 10.04, 4.72], [7.14, 6.87, 3.38], [0.55, 3.32, 9.07], [4.04, 6.45, 6.62], [6.17, 3.92, 0.2], [6.89, 9.99, 2.65]], "B": [[8.18, 5.23, 10.3], [1.19, 0.11, 5.74], [6.61, 9.64, 7.27]], "O": [[6.09, 3.25, 3.28], [6.3, 8.25, 2.46], [6.98, 9.6, 8.53], [7.93, 6.62, 5.05], [10.21, 4.39, 1.83], [0.9, 6.8, 1.09], [7.06, 4.52, 7.83], [8.96, 0.52, 0.18], [2.39, 6.37, 7.02], [4.48, 2.11, 5.26], [6.92, 2.82, 5.97], [2.04, 7.86, 4.55], [4.64, 4.78, 6.48], [5.35, 7.86, 0.17], [0.6, 10.28, 4.46], [2.17, 3.81, 6.37], [0.29, 5.81, 5.81], [3.31, 7.01, 1.74], [2.3, 3.0, 9.03], [3.91, 9.24, 8.45], [8.27, 2.39, 7.99], [3.69, 4.36, 3.79], [2.75, 7.14, 9.91], [2.98, 1.06, 3.26], [9.36, 5.87, 10.2], [4.95, 4.44, 1.34], [4.09, 10.09, 1.09], [1.12, 0.78, 1.7], [6.92, 5.82, 10.29], [6.55, 2.18, 0.43], [8.53, 7.05, 7.63], [3.34, 9.84, 5.41], [0.28, 8.11, 8.73], [1.7, 1.37, 5.6], [9.68, 8.4, 5.54], [5.13, 0.78, 9.2], [0.32, 2.71, 3.59], [2.44, 4.92, 0.47], [0.5, 4.86, 8.26], [4.91, 3.98, 9.43], [8.98, 4.19, 6.36], [8.31, 8.25, 10.32], [8.02, 3.92, 0.02], [5.48, 10.4, 6.9], [3.97, 8.94, 3.33], [6.67, 10.26, 0.89], [3.34, 0.98, 7.54], [1.14, 10.49, 9.61], [10.27, 2.53, 10.37], [8.86, 2.27, 2.17], [0.34, 2.12, 7.73], [9.0, 0.8, 5.73], [4.96, 6.66, 8.12], [8.18, 6.63, 1.96], [1.05, 9.94, 6.89], [7.18, 8.92, 6.22], [8.78, 4.09, 3.82], [5.89, 0.49, 3.81], [3.76, 2.01, 0.66], [10.15, 6.44, 3.59], [8.43, 9.72, 3.34], [5.81, 5.84, 3.41], [4.39, 7.57, 5.37], [9.45, 10.29, 8.28]], "P": [[9.69, 3.36, 2.83], [3.41, 8.5, 4.66], [7.81, 3.48, 7.0], [2.34, 6.44, 0.68], [4.42, 0.09, 8.07]], "Si": [[5.09, 4.48, 2.96], [0.42, 9.67, 8.41], [8.3, 7.74, 6.24], [1.33, 5.19, 6.95]]}}, "density": {"method": "The volume that VASP's r²SCAN+rVV10 gave after the learned potential's quench.", "known_error": "It was 4% from the measured density (root mean square) in 45 oxide glasses and dense films.", "g_per_cm3": 2.87}, "thermal_conductivity": {"method": "Calculated by the harmonic theory of Allen and Feldman, in r²SCAN+rVV10 without spin, by our plane-wave PAW DFT code. That relaxed the cell's atoms again at its volume, to 0.003 eV/Å, and found its force constants by perturbation theory, at 500 eV and Γ. They were interpolated to 4×4×4 wavevectors, with the long-ranged forces of the Born charges. A mode's diffusivity sums its couplings to the others by the heat flux, and we gave that sum's delta function a Gaussian's standard deviation of 1.5 meV, which is four spacings of the lower half of the modes. The modes have Bose–Einstein statistics, and the structure is frozen at every temperature. Anharmonicity, the long free paths of sound waves, any electrons' heat and a film's interfaces are left out.", "known_error": "It usually reads low, and it failed its check on films. For about 55 bulk oxide glasses at room temperature, it gave a median 0.8 of the measured value, and 0.65 to 1.1 for eight in ten. About a quarter of those were measured as diffusivities, which we multiplied by our own heat capacities. For 19 oxide and nitride films the median was 0.8 too, but that range was 0.5 to 1.6, and it predicted the changes between one laboratory's films no better than assuming none. In–Zn and In–Ga–Zn oxides read 0.45 to 0.75, and no oxide of Hf or Zr could be checked. Other temperatures are nearly unchecked, and the cold values can be much lower still, as Si₃N₄'s was at 100 K.", "at_300_k_w_per_m_k": 1.1, "along_x_y_and_z_at_300_k_w_per_m_k": [1.11, 1.08, 1.11], "by_temperature_w_per_m_k": {"100 K": 0.48, "150 K": 0.709, "200 K": 0.88, "250 K": 1.01, "300 K": 1.1, "400 K": 1.22, "500 K": 1.29, "600 K": 1.34}}, "dielectric_response": {"method": "Perturbation theory in r²SCAN+rVV10 by our DFT code, on a shifted 2×2×2 mesh, with the ions' part from the harmonic modes at Γ. One soft mode can dominate that part in a cell.", "known_error": "These weren't themselves checked against measurements. In 356 oxide cells both constants were a median 2% above those of a method in VASP, whose static constant erred by about 25% against measured oxides. That one was 1.6 to 1.8 times too high for five of nine films with much La or Zr, and only 0.4 to 0.6 of the four highest measured constants, those of Nb₂O₅, SrTa₂O₆, LaLuO₃ and a bismuth borate.", "electronic_dielectric_constant": 2.59, "static_dielectric_constant": 8.49, "mean_born_charges_e": {"Al": 2.78, "B": 2.17, "O": -1.71, "P": 3.58, "Si": 3.12}}, "run_times": ["r²SCAN+rVV10 relaxation, perturbation theory with a field and Allen–Feldman sums in our DFT code (102 atoms): 384 s on 16 vCPUs (AMD EPYC)."]}